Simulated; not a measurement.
{"formula": "TlNiCo3O8", "space_group": "C2/m", "property": "altermagnetism and spin splitting", "method": {"name": "r²SCAN+U (U = 2.4 eV on Ni and 2.3 eV on Co)", "program": "dft", "known_error": "Its classing of a given order agreed with a second analysis for all 137 antiferromagnets in our tests, so it is as sure as the calculated order and structure."}, "notes": ["The values leave out spin–orbit coupling.", "The remaining notes are on the crystal's structure and ground state.", "In our tests on oxides, the gap in r²SCAN with a U missed measured ones by 0.5 eV on average, and was about as often too wide as too narrow.", "r²SCAN+U can choose the wrong magnetic order, or give one to a crystal that really has none.", "With a U, an order of the d orbitals can distort a crystal far more than it really does."], "structure": {"cell": {"a": 9.811, "b": 5.621, "c": 6.526, "beta": 122.82}, "sites": [["Tl", "2a", 0, 0, 0], ["Ni", "2d", 0, 0.5, 0.5], ["Co", "2c", 0, 0, 0.5], ["Co", "4f", 0.25, 0.25, 0.5], ["O", "4i", 0.2244, 0, 0.6713], ["O", "4i", 0.2463, 0, 0.3027], ["O", "8j", 0.0214, 0.2492, 0.3244]], "relaxed_in": "r²SCAN+U (U = 2.4 eV on Ni and 2.3 eV on Co)", "starting_structure": "a calculated one, made by putting other elements into a structure from the Materials Project or the Crystallography Open Database and relaxing it with the learned potential PET-OMat"}, "values": {"is_altermagnet": false, "largest_spin_moment_within_a_sphere_μB": 1.08}, "ground_state": {"method": "r²SCAN+U", "program": "dft", "energy_above_hull_meV_per_atom": 87, "magnetic_order": "antiferromagnetic"}, "notes_on_the_results": {"notes": ["In the calculated order, spins are parallel out to 5.62 Å, and opposed in all of the Co1–Ni pairs at 5.65 Å and in none of the Co1–Co1 pairs at 5.65 Å. An element's sites are numbered as they come in the structure. The real crystal's pattern can be another.", "It isn't an altermagnet, since a translation takes one spin's atoms to the other's, which makes the two spins' bands the same at every k-point. None of the orders that were searched is one.", "The remaining notes are on the crystal's structure and ground state.", "The crystal's relaxation began in space group R-3m with 13 atoms in the primitive cell, and didn't keep that symmetry."]}}